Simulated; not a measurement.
{"series": "A free film of a compound in the phase body-centred tetragonal (P4₂/mnm) with (100) faces, 4 layers of cations thick, at its crystal's own lattice, bare", "what_changes": "the compound", "about": "These values are gathered from the members' own records, and the series may have further members that aren't given here. A pair of members is compared in the methods that have both. The methods disagree on it if two put it in opposite orders, each by more than any stated margin, and it's otherwise too close to tell if one is within that margin. Signs are counted likewise. A percentage is null where the mean size is within the margin. Agreement between methods doesn't show that they're right.", "quantities": [{"quantity": "the mean surface energy of its two faces, in J/m²", "methods_and_checks": ["Single points, in VASP unless another code is named, on r²SCAN+rVV10 structures that the learned potential PET-MAD searched, at 0 K with static nuclei. One-shot HSE06 is HSE06's energy and levels on r²SCAN+rVV10's orbitals, without self-consistency. r²SCAN+rVV10's bare surface energies, as means over Wulff shapes, against 17 measured on oxides, nearly all by calorimetry on powders: 28% off on average (our mark is 25%), and 7 are too large in size; the changes between them are 79% off (mark 50%), and 37 of 49 go the right way. This missed our marks. The measurements disagree too: monoclinic ZrO2 has 3.45 J/m² by its heat of solution (Radha et al., 2009), and 1.93 by that of adsorbing water (Drazin and Castro, 2015). r²SCAN+rVV10's shifts of the outer atoms, against 18 from diffraction on TiO2, Al2O3, MgO and ZnO: 64% off on average (our mark is 40%), and 12 are too large in size; 16 of 18 have the right sign. This missed our marks. A search with twice the effort, from another seed, found a lower form, by over 0.02 J/m², in 0 of 40 bare films that keep their phase. The largest gain was 0.00 J/m², or 0% of their mean surface energy. The records give the forms so found, but a film with no such start may have missed as much."], "members": [{"member": "AlN", "r²SCAN+rVV10": 1.927, "r²SCAN": 1.752, "PBEsol": 1.688, "LDA": 1.771, "one-shot HSE06": 1.661, "HSE06": 1.656}, {"member": "GaN", "r²SCAN+rVV10": 1.484, "r²SCAN": 1.29, "PBEsol": 1.206, "LDA": 1.323, "one-shot HSE06": 1.196, "HSE06": 1.195}, {"member": "ZnO", "r²SCAN+rVV10": 0.92, "r²SCAN": 0.767, "PBEsol": 0.673, "LDA": 0.777, "one-shot HSE06": 0.669, "HSE06": 0.672}], "agreement": {"margin": 0.02, "all methods": {"on_each_member's_sign": {"agree": 3, "disagree": 0}, "on_each_pair's_order": {"agree": 3, "disagree": 0}}, "r²SCAN against r²SCAN+rVV10": {"on_each_member's_sign": {"agree": 3, "disagree": 0}, "on_each_pair's_order": {"agree": 3, "disagree": 0}, "mean_difference": -0.174, "mean_absolute_difference_as_percent_of_the_mean_size": 12.1, "mean_absolute_difference_in_changes_between_members_as_percent_of_their_mean_size": 4.1}, "PBEsol against r²SCAN+rVV10": {"on_each_member's_sign": {"agree": 3, "disagree": 0}, "on_each_pair's_order": {"agree": 3, "disagree": 0}, "mean_difference": -0.255, "mean_absolute_difference_as_percent_of_the_mean_size": 17.6, "mean_absolute_difference_in_changes_between_members_as_percent_of_their_mean_size": 3.9}, "LDA against r²SCAN+rVV10": {"on_each_member's_sign": {"agree": 3, "disagree": 0}, "on_each_pair's_order": {"agree": 3, "disagree": 0}, "mean_difference": -0.153, "mean_absolute_difference_as_percent_of_the_mean_size": 10.6, "mean_absolute_difference_in_changes_between_members_as_percent_of_their_mean_size": 1.8}, "one-shot HSE06 against r²SCAN+rVV10": {"on_each_member's_sign": {"agree": 3, "disagree": 0}, "on_each_pair's_order": {"agree": 3, "disagree": 0}, "mean_difference": -0.268, "mean_absolute_difference_as_percent_of_the_mean_size": 18.6, "mean_absolute_difference_in_changes_between_members_as_percent_of_their_mean_size": 3.7}, "HSE06 against r²SCAN+rVV10": {"on_each_member's_sign": {"agree": 3, "disagree": 0}, "on_each_pair's_order": {"agree": 3, "disagree": 0}, "mean_difference": -0.269, "mean_absolute_difference_as_percent_of_the_mean_size": 18.7, "mean_absolute_difference_in_changes_between_members_as_percent_of_their_mean_size": 4.1}}}, {"quantity": "the film's energy over the compound's usual crystal, in meV per cation", "methods_and_checks": ["Single points, in VASP unless another code is named, on r²SCAN+rVV10 structures that the learned potential PET-MAD searched, at 0 K with static nuclei. One-shot HSE06 is HSE06's energy and levels on r²SCAN+rVV10's orbitals, without self-consistency. r²SCAN+rVV10's bare surface energies, as means over Wulff shapes, against 17 measured on oxides, nearly all by calorimetry on powders: 28% off on average (our mark is 25%), and 7 are too large in size; the changes between them are 79% off (mark 50%), and 37 of 49 go the right way. This missed our marks. The measurements disagree too: monoclinic ZrO2 has 3.45 J/m² by its heat of solution (Radha et al., 2009), and 1.93 by that of adsorbing water (Drazin and Castro, 2015). r²SCAN+rVV10's shifts of the outer atoms, against 18 from diffraction on TiO2, Al2O3, MgO and ZnO: 64% off on average (our mark is 40%), and 12 are too large in size; 16 of 18 have the right sign. This missed our marks. A search with twice the effort, from another seed, found a lower form, by over 0.02 J/m², in 0 of 40 bare films that keep their phase. The largest gain was 0.00 J/m², or 0% of their mean surface energy. The records give the forms so found, but a film with no such start may have missed as much."], "members": [{"member": "AlN", "r²SCAN+rVV10": 562.6, "r²SCAN": 510.1, "PBEsol": 507.1, "LDA": 532.5, "one-shot HSE06": 489.9, "HSE06": 488.9}, {"member": "GaN", "r²SCAN+rVV10": 529.5, "r²SCAN": 463.9, "PBEsol": 442.2, "LDA": 484.9, "one-shot HSE06": 429.4, "HSE06": 428.4}, {"member": "ZnO", "r²SCAN+rVV10": 333.2, "r²SCAN": 279.5, "PBEsol": 249.7, "LDA": 289.8, "one-shot HSE06": 237.4, "HSE06": 236.3}], "agreement": {"margin": 3.0, "all methods": {"on_each_member's_sign": {"agree": 3, "disagree": 0}, "on_each_pair's_order": {"agree": 3, "disagree": 0}}, "r²SCAN against r²SCAN+rVV10": {"on_each_member's_sign": {"agree": 3, "disagree": 0}, "on_each_pair's_order": {"agree": 3, "disagree": 0}, "mean_difference": -57.3, "mean_absolute_difference_as_percent_of_the_mean_size": 12.1, "mean_absolute_difference_in_changes_between_members_as_percent_of_their_mean_size": 5.7}, "PBEsol against r²SCAN+rVV10": {"on_each_member's_sign": {"agree": 3, "disagree": 0}, "on_each_pair's_order": {"agree": 3, "disagree": 0}, "mean_difference": -75.4, "mean_absolute_difference_as_percent_of_the_mean_size": 15.9, "mean_absolute_difference_in_changes_between_members_as_percent_of_their_mean_size": 13.9}, "LDA against r²SCAN+rVV10": {"on_each_member's_sign": {"agree": 3, "disagree": 0}, "on_each_pair's_order": {"agree": 3, "disagree": 0}, "mean_difference": -39.4, "mean_absolute_difference_as_percent_of_the_mean_size": 8.3, "mean_absolute_difference_in_changes_between_members_as_percent_of_their_mean_size": 6.3}, "one-shot HSE06 against r²SCAN+rVV10": {"on_each_member's_sign": {"agree": 3, "disagree": 0}, "on_each_pair's_order": {"agree": 3, "disagree": 0}, "mean_difference": -89.5, "mean_absolute_difference_as_percent_of_the_mean_size": 18.8, "mean_absolute_difference_in_changes_between_members_as_percent_of_their_mean_size": 11.9}, "HSE06 against r²SCAN+rVV10": {"on_each_member's_sign": {"agree": 3, "disagree": 0}, "on_each_pair's_order": {"agree": 3, "disagree": 0}, "mean_difference": -90.6, "mean_absolute_difference_as_percent_of_the_mean_size": 19.1, "mean_absolute_difference_in_changes_between_members_as_percent_of_their_mean_size": 11.9}}}, {"quantity": "the film's gap, in eV", "methods_and_checks": ["Single points, in VASP unless another code is named, on r²SCAN+rVV10 structures that the learned potential PET-MAD searched, at 0 K with static nuclei. One-shot HSE06 is HSE06's energy and levels on r²SCAN+rVV10's orbitals, without self-consistency. The crystals' ionisation energies in HSE06, one-shot or self-consistent, against 9 from photoemission on oxides and GaN: 7% off on average (our mark is 10%), and 3 are too large in size; the changes between them are 71% off (mark 50%), and 24 of 27 go the right way. This missed our marks. A search with twice the effort, from another seed, found a lower form, by over 0.02 J/m², in 0 of 40 bare films that keep their phase. The largest gain was 0.00 J/m², or 0% of their mean surface energy. The records give the forms so found, but a film with no such start may have missed as much. One-shot gaps are wider than self-consistent ones by 10% in TiO2, 32% in CeO2, and within 5% of them in our other compounds that had both."], "members": [{"member": "AlN", "r²SCAN+rVV10": 3.64, "one-shot HSE06": 4.34, "HSE06": 4.34}, {"member": "GaN", "r²SCAN+rVV10": 2.26, "one-shot HSE06": 3.11, "HSE06": 3.12}, {"member": "ZnO", "r²SCAN+rVV10": 1.37, "one-shot HSE06": 2.76, "HSE06": 2.68}], "agreement": {"margin": 0.05, "all methods": {"on_each_member's_sign": {"agree": 3, "disagree": 0}, "on_each_pair's_order": {"agree": 3, "disagree": 0}}, "one-shot HSE06 against r²SCAN+rVV10": {"on_each_member's_sign": {"agree": 3, "disagree": 0}, "on_each_pair's_order": {"agree": 3, "disagree": 0}, "mean_difference": 0.98, "mean_absolute_difference_as_percent_of_the_mean_size": 40.4, "mean_absolute_difference_in_changes_between_members_as_percent_of_their_mean_size": 30.4}, "HSE06 against r²SCAN+rVV10": {"on_each_member's_sign": {"agree": 3, "disagree": 0}, "on_each_pair's_order": {"agree": 3, "disagree": 0}, "mean_difference": 0.957, "mean_absolute_difference_as_percent_of_the_mean_size": 39.5, "mean_absolute_difference_in_changes_between_members_as_percent_of_their_mean_size": 26.9}}}, {"quantity": "the crystal's ionisation energy through the film's faces, as their mean, in eV", "methods_and_checks": ["Single points, in VASP unless another code is named, on r²SCAN+rVV10 structures that the learned potential PET-MAD searched, at 0 K with static nuclei. One-shot HSE06 is HSE06's energy and levels on r²SCAN+rVV10's orbitals, without self-consistency. The crystals' ionisation energies in HSE06, one-shot or self-consistent, against 9 from photoemission on oxides and GaN: 7% off on average (our mark is 10%), and 3 are too large in size; the changes between them are 71% off (mark 50%), and 24 of 27 go the right way. This missed our marks. A search with twice the effort, from another seed, found a lower form, by over 0.02 J/m², in 0 of 40 bare films that keep their phase. The largest gain was 0.00 J/m², or 0% of their mean surface energy. The records give the forms so found, but a film with no such start may have missed as much. One-shot gaps are wider than self-consistent ones by 10% in TiO2, 32% in CeO2, and within 5% of them in our other compounds that had both."], "members": [{"member": "AlN", "r²SCAN+rVV10": 6.17, "one-shot HSE06": 6.73, "HSE06": 6.62}, {"member": "GaN", "r²SCAN+rVV10": 5.92, "one-shot HSE06": 6.46, "HSE06": 6.32}, {"member": "ZnO", "r²SCAN+rVV10": 6.05, "one-shot HSE06": 7.14, "HSE06": 6.88}], "agreement": {"margin": 0.05, "all methods": {"on_each_member's_sign": {"agree": 3, "disagree": 0}, "on_each_pair's_order": {"agree": 2, "disagree": 1}}, "one-shot HSE06 against r²SCAN+rVV10": {"on_each_member's_sign": {"agree": 3, "disagree": 0}, "on_each_pair's_order": {"agree": 2, "disagree": 1}, "mean_difference": 0.73, "mean_absolute_difference_as_percent_of_the_mean_size": 12.1, "mean_absolute_difference_in_changes_between_members_as_percent_of_their_mean_size": 220.0}, "HSE06 against r²SCAN+rVV10": {"on_each_member's_sign": {"agree": 3, "disagree": 0}, "on_each_pair's_order": {"agree": 2, "disagree": 1}, "mean_difference": 0.56, "mean_absolute_difference_as_percent_of_the_mean_size": 9.3, "mean_absolute_difference_in_changes_between_members_as_percent_of_their_mean_size": 172.0}}}, {"quantity": "the mean surface stress, in N/m", "methods_and_checks": ["Single points, in VASP unless another code is named, on r²SCAN+rVV10 structures that the learned potential PET-MAD searched, at 0 K with static nuclei. One-shot HSE06 is HSE06's energy and levels on r²SCAN+rVV10's orbitals, without self-consistency. It hasn't been checked against measurements. A search with twice the effort, from another seed, found a lower form, by over 0.02 J/m², in 0 of 40 bare films that keep their phase. The largest gain was 0.00 J/m², or 0% of their mean surface energy. The records give the forms so found, but a film with no such start may have missed as much."], "members": [{"member": "AlN", "r²SCAN+rVV10": -2.9}, {"member": "GaN", "r²SCAN+rVV10": -1.36}, {"member": "ZnO", "r²SCAN+rVV10": -1.22}]}]}